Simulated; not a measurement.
{"material": "amorphous Sn₅₄Zn₄₆ oxide", "nominal_atomic_percent": {"O": 60.63, "Sn": 21.26, "Zn": 18.11}, "how_its_cells_were_made": "The learned potential PET-MAD-S 1.6 cooled 6 melts of about 99 atoms (starting temperature 3200 to 3700 K) at 71 to 230 K/ps, with its pressure corrected to DFT's, to 45% of their starting temperature, and then to 300 K in a few ps. VASP, in r²SCAN+rVV10 without spin, then relaxed each glass's atoms and volume at 0 K. Springs kept the hot anions from pairing. So fast a quench leaves more disorder than a real glass has, and the composition may really crystallise or unmix.", "cell": "Number 6 of 6. One cell's values scatter about the glass's.", "atoms_in_the_cell": {"O": 60, "Sn": 21, "Zn": 18}, "structure": {"method": "A learned potential's quench, last relaxed in r²SCAN+rVV10 by our DFT code.", "cubic_cell_side_angstrom": 10.645, "positions_angstrom": {"O": [[8.32, 1.16, 10.15], [7.64, 4.14, 5.64], [9.77, 0.52, 3.26], [5.06, 5.38, 7.61], [2.81, 7.5, 3.83], [5.52, 4.7, 0.09], [8.41, 7.65, 2.74], [7.3, 9.62, 4.07], [8.04, 10.15, 1.44], [2.46, 8.37, 6.41], [2.41, 4.65, 10.04], [2.9, 2.41, 1.2], [9.19, 9.73, 5.74], [7.68, 2.46, 2.0], [2.9, 7.33, 0.93], [5.3, 1.52, 0.17], [8.28, 5.92, 0.49], [7.44, 6.38, 8.31], [2.59, 5.06, 2.34], [5.28, 1.4, 3.15], [7.54, 7.17, 5.5], [9.99, 7.57, 7.63], [7.19, 1.53, 4.87], [0.9, 2.86, 6.44], [4.92, 2.94, 5.42], [5.37, 7.0, 2.76], [5.11, 9.69, 1.89], [1.93, 6.02, 7.83], [1.67, 2.61, 3.77], [8.13, 9.79, 8.11], [3.99, 7.46, 9.18], [5.13, 4.24, 2.96], [0.62, 10.13, 7.64], [10.17, 4.47, 4.46], [5.74, 9.72, 9.6], [3.28, 0.4, 8.12], [10.41, 3.1, 1.56], [6.12, 7.42, 0.19], [9.02, 8.45, 10.22], [1.47, 8.55, 9.63], [4.82, 9.49, 4.82], [10.09, 4.62, 7.77], [10.28, 7.61, 4.65], [3.16, 3.11, 7.48], [2.81, 4.93, 5.16], [5.95, 0.27, 6.91], [0.01, 5.94, 2.34], [0.22, 8.65, 1.95], [0.74, 2.45, 9.1], [6.11, 2.43, 8.49], [7.76, 4.93, 2.98], [0.05, 6.27, 10.22], [0.95, 9.89, 4.73], [3.16, 0.88, 5.34], [9.05, 1.94, 7.12], [4.97, 6.6, 5.32], [3.24, 10.2, 0.11], [0.25, 0.58, 0.53], [8.47, 3.78, 9.86], [2.56, 10.47, 2.75]], "Sn": [[2.08, 6.65, 9.81], [0.84, 4.21, 2.92], [2.78, 2.93, 5.44], [7.65, 9.88, 10.11], [9.6, 7.28, 1.14], [5.01, 0.82, 8.9], [5.62, 6.18, 9.33], [4.46, 8.57, 0.38], [9.22, 1.2, 1.43], [3.97, 5.76, 3.69], [6.74, 3.3, 3.77], [0.35, 8.64, 6.24], [2.86, 9.38, 4.52], [9.07, 5.62, 9.2], [7.93, 0.43, 6.5], [9.58, 3.58, 6.11], [4.0, 0.79, 1.6], [5.18, 0.89, 5.15], [6.15, 8.01, 4.28], [1.55, 4.09, 8.21], [9.36, 9.21, 3.7]], "Zn": [[6.63, 0.05, 2.59], [10.34, 9.04, 8.98], [9.41, 2.28, 9.02], [1.28, 2.21, 0.3], [6.57, 5.66, 6.31], [3.75, 4.12, 0.9], [8.18, 8.04, 7.12], [6.64, 2.95, 10.35], [1.44, 9.69, 0.75], [8.71, 4.16, 1.35], [3.34, 6.45, 6.55], [5.1, 3.49, 7.33], [2.61, 9.27, 8.21], [9.03, 6.13, 4.05], [6.53, 5.91, 1.64], [1.03, 0.82, 3.52], [1.49, 1.19, 7.67], [1.57, 7.21, 2.44]]}}, "density": {"method": "The volume that VASP's r²SCAN+rVV10 gave after the learned potential's quench.", "known_error": "It was 4% from the measured density (root mean square) in 45 oxide glasses and dense films.", "g_per_cm3": 6.37}, "thermal_conductivity": {"method": "Calculated by the harmonic theory of Allen and Feldman, in r²SCAN+rVV10 without spin, by our plane-wave PAW DFT code. That relaxed the cell's atoms again at its volume, to 0.003 eV/Å, and found its force constants by perturbation theory, at 500 eV and Γ. They were interpolated to 4×4×4 wavevectors, with the long-ranged forces of the Born charges. A mode's diffusivity sums its couplings to the others by the heat flux, and we gave that sum's delta function a Gaussian's standard deviation of 1 meV, which is four spacings of the lower half of the modes. The modes have Bose–Einstein statistics, and the structure is frozen at every temperature. Anharmonicity, the long free paths of sound waves, any electrons' heat and a film's interfaces are left out.", "known_error": "It usually reads low, and it failed its check on films. For about 55 bulk oxide glasses at room temperature, it gave a median 0.8 of the measured value, and 0.65 to 1.1 for eight in ten. About a quarter of those were measured as diffusivities, which we multiplied by our own heat capacities. For 19 oxide and nitride films the median was 0.8 too, but that range was 0.5 to 1.6, and it predicted the changes between one laboratory's films no better than assuming none. In–Zn and In–Ga–Zn oxides read 0.45 to 0.75, and no oxide of Hf or Zr could be checked. Other temperatures are nearly unchecked, and the cold values can be much lower still, as Si₃N₄'s was at 100 K.", "at_300_k_w_per_m_k": 0.85, "along_x_y_and_z_at_300_k_w_per_m_k": [0.863, 0.868, 0.819], "by_temperature_w_per_m_k": {"100 K": 0.463, "150 K": 0.614, "200 K": 0.722, "250 K": 0.797, "300 K": 0.85, "400 K": 0.915, "500 K": 0.95, "600 K": 0.971}}, "dielectric_response": {"method": "Perturbation theory in r²SCAN+rVV10 by our DFT code, on a shifted 2×2×2 mesh, with the ions' part from the harmonic modes at Γ. One soft mode can dominate that part in a cell.", "known_error": "These weren't themselves checked against measurements. In 356 oxide cells both constants were a median 2% above those of a method in VASP, whose static constant erred by about 25% against measured oxides. That one was 1.6 to 1.8 times too high for five of nine films with much La or Zr, and only 0.4 to 0.6 of the four highest measured constants, those of Nb₂O₅, SrTa₂O₆, LaLuO₃ and a bismuth borate.", "electronic_dielectric_constant": 4.36, "static_dielectric_constant": 15.4, "mean_born_charges_e": {"O": -2.08, "Sn": 4.03, "Zn": 2.23}}, "notes_on_the_results": {"remarks": ["1 of the 6 melts showed Bragg peaks at first, and ended amorphous only when cooled again, faster."]}, "run_times": ["r²SCAN+rVV10 relaxation, perturbation theory with a field and Allen–Feldman sums in our DFT code (99 atoms): 744 s on 16 vCPUs (AMD EPYC)."]}